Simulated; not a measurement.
{"formula": "Sr2AuScO6", "space_group": "Fm-3m", "property": "phonon spectrum", "method": {"name": "harmonic phonons by finite displacements in r²SCAN", "program": "Our DFT code for the forces and phonopy 4.13 for the interpolation, with our own scripts for the force constants and sums", "known_error": "In our tests of r²SCAN, 11 of 136 crystals with a measured structure had an imaginary mode, and in 7 crystals whose lowest mode was at 20i to 73i cm⁻¹, VASP's lay within 9 cm⁻¹ of it."}, "notes": ["The force constants are from frozen waves at 6 distinct wavevectors, on a superlattice that is at least 16 Å across.", "The LO–TO splitting is from Born charges and ε∞ found by perturbation theory in our DFT code with r²SCAN.", "The zone's boundary is listed only where a wave doubles the cell.", "The dispersion's lines are in the reciprocal axes of the conventional cell, and run from Γ up to the wave that doubles the primitive cell. A point with * is interpolated, which is least sure for the lowest branches, and can make a real mode imaginary. At ζ = 0 the longitudinal modes have their shift for that direction.", "A negative frequency is an imaginary one.", "The values leave out spin–orbit coupling.", "The remaining notes are on the crystal's structure and ground state.", "In our tests on compounds of Rh, Ir, Pd, Pt or Au with oxygen or a halogen, the gap in r²SCAN was typically 30 to 50% narrower than HSE06's, which may itself be too wide."], "caution": "Some of these results are doubtful; see the notes after them.", "values": {"has_imaginary_modes": true, "most_imaginary_frequency_cm-1": -143, "most_imaginary_at": "Γ", "highest_frequency_cm-1": 819, "optical_frequencies_at_gamma_cm-1": [-143, -143, -143, 100, 100, 100, 107, 107, 107, 248, 248, 248, 288, 288, 288, 329, 329, 329, 333, 333, 333, 652, 652, 652, 710, 710, 794], "frequencies_at_zone_boundary_cm-1": {"X": [-128, 84, 84, 84, 93, 93, 118, 118, 167, 170, 199, 199, 233, 233, 257, 257, 266, 269, 287, 287, 344, 344, 364, 383, 648, 649, 649, 710, 749, 789], "L": [61, 85, 85, 95, 95, 100, 106, 106, 114, 117, 117, 184, 207, 268, 268, 269, 272, 272, 310, 310, 325, 325, 374, 393, 655, 655, 724, 724, 777, 819]}, "dispersion_cm-1": {"(ζ, 0, 0)": {"ζ = 0": [-143, -143, -143, 0, 0, 0, 100, 100, 107, 107, 107, 144, 248, 248, 248, 288, 288, 329, 329, 329, 333, 333, 333, 376, 652, 652, 710, 710, 792, 794], "ζ = 1/2": [-136, 41, 41, 74, 74, 97, 101, 101, 104, 104, 122, 178, 241, 241, 259, 286, 287, 287, 300, 300, 344, 344, 349, 381, 650, 650, 698, 710, 772, 801], "ζ = 1": [-128, 84, 84, 84, 93, 93, 118, 118, 167, 170, 199, 199, 233, 233, 257, 257, 266, 269, 287, 287, 344, 344, 364, 383, 648, 649, 649, 710, 749, 789]}, "(ζ, ζ, 0)": {"ζ = 0": [-143, -143, -143, 0, 0, 0, 100, 100, 107, 107, 107, 144, 248, 248, 248, 288, 288, 329, 329, 329, 333, 333, 333, 376, 652, 652, 710, 710, 792, 794], "ζ = 1/2": [46, 64, 84, 86, 94, 96, 97, 107, 114, 119, 124, 169, 233, 240, 267, 280, 283, 287, 296, 314, 318, 336, 371, 385, 649, 655, 704, 724, 772, 808], "ζ = 1": [-128, 84, 84, 84, 93, 93, 118, 118, 167, 170, 199, 199, 233, 233, 257, 257, 266, 269, 287, 287, 344, 344, 364, 383, 648, 649, 649, 710, 749, 789]}, "(ζ, ζ, ζ)": {"ζ = 0": [-143, -143, -143, 0, 0, 0, 100, 100, 107, 107, 107, 144, 248, 248, 248, 288, 288, 329, 329, 329, 333, 333, 333, 376, 652, 652, 710, 710, 792, 794], "ζ = 1/4*": [-101, -85, -85, 64, 64, 101, 102, 102, 103, 112, 112, 147, 232, 255, 255, 294, 294, 301, 306, 306, 333, 333, 358, 382, 656, 656, 713, 713, 774, 810], "ζ = 1/2": [61, 85, 85, 95, 95, 100, 106, 106, 114, 117, 117, 184, 207, 268, 268, 269, 272, 272, 310, 310, 325, 325, 374, 393, 655, 655, 724, 724, 777, 819]}}, "density_of_states": {"bin_width_cm-1": 50, "percent_of_modes": [1, 15, 16, 5, 6, 17, 11, 7, 0, 0, 0, 0, 2, 6, 5, 4, 2], "percent_imaginary": 3.5}, "mean_frequency_cm-1": null, "zero_point_energy_meV_per_atom": null, "vibrational_entropy_J_per_K_mol_atoms": null, "isochoric_heat_capacity_J_per_K_mol_atoms": null}, "structure": {"cell": {"a": 8.029}, "sites": [["Sr", "8c", 0.25, 0.25, 0.25], ["Au", "4a", 0, 0, 0], ["Sc", "4b", 0.5, 0.5, 0.5], ["O", "24e", 0.2453, 0, 0]], "relaxed_in": "r²SCAN", "starting_structure": "a calculated one from the Alexandria database"}, "ground_state": {"method": "r²SCAN", "program": "our DFT code", "energy_above_hull_meV_per_atom": 36, "magnetic_order": "none"}, "notes_on_the_results": {"notes": ["There are imaginary modes at 3 of the 6 wavevectors that were calculated. The lowest calculated mode is 143i cm⁻¹ at Γ. It has 100% of its kinetic energy on O. O moves furthest. So the crystal would distort at 0 K, unless zero-point motion prevents it. Heat can make such a structure stable, which harmonic phonons can't show.", "The optical frequencies at Γ are without the shift of the longitudinal modes, which takes none above the highest.", "The sums over the modes don't count as values, since they need every mode to be real. With every imaginary mode, which is 3.5% of all, taken as a real one of the same size, the sums over the zone give a mean frequency of 306 cm⁻¹, a zero-point energy of 56.9 meV per atom, and at 298 K an entropy of 25.2 and a heat capacity of 20.1 J/(K·mol of atoms). The lowest gap in the spectrum runs from 200 to 207 cm⁻¹."]}, "run_times": {"this_property": ["Our DFT code, r²SCAN single point (10 atoms, 256 k-points): 9 s on 4 vCPUs (Intel Xeon).", "Our DFT code, r²SCAN single point, 24 runs: from 11 s (10 atoms, 256 k-points) to 93 s (40 atoms, 64 k-points) on 16 vCPUs (Intel Xeon), summing to 14 min.", "Our DFT code, r²SCAN DFPT permittivity and Born charges with their ground state (10 atoms, 5×5×5 k-mesh, 7×7×7 k-mesh for the density and further k-points of its own for the field's response): 45 s on 4 vCPUs (Intel Xeon).", "phonopy, phonon spectrum and thermal properties from given force constants (10 atoms): 2 s on 4 vCPUs (AMD EPYC).", "phonopy, phonon density of states from given force constants (10 atoms): 2 s on 4 vCPUs (AMD EPYC).", "phonopy, phonon dispersion from given force constants (10 atoms): 1 s on 4 vCPUs (AMD EPYC).", "Together these used 3.9 vCPU-hours."]}}